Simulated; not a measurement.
{"formula": "SrYBS4", "space_group": "P2_1/m", "property": "infrared spectrum", "method": {"name": "r²SCAN, from the harmonic vibrations at Γ and the Born charges", "program": "dft", "known_error": "In our tests of r²SCAN on 200 measured infrared and Raman lines of 41 crystals, half of the frequencies were within 1.6% and nine in ten within 7%, soft ones worst, but no intensity was compared with a measurement."}, "notes": ["By symmetry, the optical modes are 13Ag + 8Bg, seen in Raman spectra alone; and 7Au + 11Bu, seen in infrared spectra alone.", "The lines are at their harmonic, transverse frequencies, and a negative one is imaginary. Stability away from Γ wasn't calculated. Only some are described one by one, mostly the strongest. Intensities are areas, averaged over directions and for a mole of the formula as it's written. A relative one has the largest as 100, and is null where symmetry forbids the line. Brackets give the direction of the field that is absorbed. Only the main shares of the kinetic energy are given. A line with no motion named may still stretch bonds.", "The remaining notes are on the crystal's structure and ground state.", "The gap in r²SCAN is typically 20 to 30% too narrow, by our tests."], "caution": "Some of these results are doubtful; see the notes after them.", "values": {"infrared_active_lines": 18, "strongest_line_cm-1": null, "as_calculated_for_the_unstable_structure": {"strongest_line_cm-1": 585, "its_intensity_km_per_mol": 524, "total_intensity_km_per_mol": 2910, "highest_polar_longitudinal_frequency_cm-1": 666, "lines": [{"frequency_cm-1": -80, "symmetry": "Au (∥ b)", "relative_intensity": 38, "raman_active": false, "kinetic_energy": "S 75%, Y 24%"}, {"frequency_cm-1": 151, "symmetry": "Bu (⊥ b)", "relative_intensity": 46, "raman_active": false, "kinetic_energy": "Sr 67%, S 24%"}, {"frequency_cm-1": 178, "symmetry": "Bu (⊥ b)", "relative_intensity": 87, "raman_active": false, "kinetic_energy": "S 50%, Y 40%", "motion": "stretches Y–S"}, {"frequency_cm-1": 202, "symmetry": "Bu (⊥ b)", "relative_intensity": 35, "raman_active": false, "kinetic_energy": "S 72%, Y 25%", "motion": "stretches Y–S"}, {"frequency_cm-1": 203, "symmetry": "Au (∥ b)", "relative_intensity": 39, "raman_active": false, "kinetic_energy": "S 75%, Y 18%", "motion": "stretches Y–S"}, {"frequency_cm-1": 401, "symmetry": "Bu (⊥ b)", "relative_intensity": 14, "raman_active": false, "kinetic_energy": "S 97%", "motion": "stretches B–S symmetrically"}, {"frequency_cm-1": 585, "symmetry": "Bu (⊥ b)", "relative_intensity": 100, "raman_active": false, "kinetic_energy": "B 87%", "motion": "stretches B–S antisymmetrically"}, {"frequency_cm-1": 644, "symmetry": "Bu (⊥ b)", "relative_intensity": 76, "raman_active": false, "kinetic_energy": "B 85%", "motion": "stretches B–S antisymmetrically"}, {"frequency_cm-1": 647, "symmetry": "Au (∥ b)", "relative_intensity": 62, "raman_active": false, "kinetic_energy": "B 86%", "motion": "stretches B–S antisymmetrically"}, {"frequency_cm-1": 648, "symmetry": "Bg", "relative_intensity": null, "raman_active": true, "kinetic_energy": "B 86%", "motion": "stretches B–S antisymmetrically"}], "all_absorbing_lines_cm-1": [-80, 80, 90, 142, 151, 178, 202, 203, 215, 223, 256, 286, 311, 346, 401, 585, 644, 647], "their_relative_intensities": [38, 6, 6, 5, 46, 87, 35, 39, 11, 0, 9, 10, 3, 7, 14, 100, 76, 62]}}, "structure": {"cell": {"a": 6.157, "b": 6.293, "c": 7.953, "beta": 107.5}, "sites": [["Sr", "2e", 0.2203, 0.25, 0.4291], ["Y", "2e", 0.2706, 0.25, 0.9469], ["B", "2e", 0.717, 0.25, 0.8108], ["S", "2e", 0.8934, 0.25, 0.0597], ["S", "2e", 0.9059, 0.25, 0.6511], ["S", "4f", 0.4839, 0.5089, 0.2354]], "relaxed_in": "r²SCAN", "starting_structure": "a calculated one from the Alexandria database"}, "ground_state": {"method": "r²SCAN", "program": "dft", "energy_above_hull_meV_per_atom": 35, "magnetic_order": "none"}, "notes_on_the_results": {"notes": ["The second strongest line, at 178 cm⁻¹, is 87% as strong as the strongest, so a small error could make them change places. No line or strength counts as a value, since the structure is unstable.", "The Born charges, as means over directions and each element's atoms, are 2.81 for Sr, 3.56 for Y, 1.60 for B and −1.99 for S.", "An imaginary frequency means that in r²SCAN the crystal would distort along that vibration. Moving the atoms along the vibration at 80i cm⁻¹ would lower the space group to P2_1."]}, "run_times": {"this_property": ["r²SCAN DFPT Γ-point phonons, permittivity and Born charges with their ground state (14 atoms, 60 k-points, 480-point k-mesh for the field's response in a reduced basis): 11 min on 16 vCPUs (Intel Xeon)."]}}